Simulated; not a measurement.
{"formula": "LaTa(PO4)2(SO4)", "space_group": "Cc", "property": "lattice thermal conductivity", "of": {"temperature_K": 300}, "method": {"name": "the phonons' Boltzmann equation with three-phonon, four-phonon and isotope scattering, and wave-like tunnelling between branches, on forces from r²SCAN", "program": "The DFT code, phono3py 4.13 and FourPhonon 1.3, with our own scripts for the force constants", "known_error": "In our tests near 300 K, some in PBEsol, crystals that were too anharmonic for this method or had imaginary modes came out at 0.3 to 4 times the measured value."}, "notes": ["The crystal is taken as perfectly ordered, and any mixing of its elements on one kind of site, as in a solid solution, would usually lower the conductivity, and greatly if their masses differ widely.", "An element's sites are numbered in the order in which the structure lists them.", "Wavevectors q are in the reciprocal axes of the conventional cell.", "The values leave out spin–orbit coupling.", "The remaining notes are on the crystal's structure and ground state.", "In a wide-gap oxide of Ti, V, Nb, Ta, Mo or W, the gap in r²SCAN is typically 0 to 15% below the measured edge of absorption, by our tests."], "caution": "Some of these results are doubtful; see the notes after them.", "values": {"conductivity_W_per_m_K": null}, "structure": {"cell": {"a": 16.023, "b": 9.001, "c": 9.28, "beta": 126.73}, "sites": [["La", "4a", -0.0049, 0.2486, 0.0025], ["Ta", "4a", 0.2204, 0.26, 0.7788], ["P", "4a", 0.1443, 0.4772, 0.4327], ["P", "4a", 0.4701, 0.3444, 0.0876], ["S", "4a", 0.241, 0.0682, 0.1189], ["O", "4a", 0.0643, 0.438, 0.9315], ["O", "4a", 0.0685, 0.2405, 0.6295], ["O", "4a", 0.103, 0.3611, 0.2898], ["O", "4a", 0.1711, 0.1604, 0.1301], ["O", "4a", 0.2174, 0.4113, 0.9232], ["O", "4a", 0.2191, 0.3985, 0.6221], ["O", "4a", 0.218, 0.0929, 0.6235], ["O", "4a", 0.2239, 0.0906, 0.9427], ["O", "4a", 0.3489, 0.0962, 0.2677], ["O", "4a", 0.3718, 0.252, 0.9364], ["O", "4a", 0.4643, 0.5037, 0.5153], ["O", "4a", 0.4729, 0.3467, 0.2514]], "relaxed_in": "r²SCAN", "starting_structure": "a calculated one from the Materials Project"}, "ground_state": {"method": "r²SCAN", "program": "dft", "energy_above_hull_meV_per_atom": 65, "magnetic_order": "none"}, "notes_on_the_results": {"notes": ["The conductivity isn't settled, since the calculation gives its phonons a mean width of 20.7% of their frequencies, counting none as over 100%, which is too wide for the method, whose limit is 8%. That width may be the method's error, since the crystal has stiff bonds, with phonons up to 1307 cm⁻¹, and where such bonds swing, as in a molecular ion, this method can overstate four-phonon scattering. Without four-phonon scattering, whose calculated rates are unsure once they are so high, the mean width would be 5.3%. The fitted force constants give no imaginary phonon.", "The solution itself came to 0.71 W/(m K), as a mean over directions. That and the figures below may be far off, and count as no values. In our tests, crystals that were too anharmonic mostly came out at 0.4 to 0.9 times their measured conductivities, but CuI at 4 times. The force constants were fitted to the forces in 142 randomly displaced supercells, with Born charges found by perturbation theory with r²SCAN.", "By direction, the solution came to 0.72 W/(m K) along a, 0.67 along b and 0.72 along c, and its principal values are 0.67, 0.72 and 0.74. The lowest lies along b.", "The heat capacity is 1.73 MJ/(m³ K). In displacements as large as classical thermal motion's, the cubic forces are 13% of the harmonic ones. The strongest bonds set that figure, which says little of a loosely held atom. Over all the modes, most of which carry little heat, the phonons' widths are on average 20.7% of their frequencies, and would be 5.3% without four-phonon scattering. Four-phonon collisions make 50% of the scattering of those that carry the heat.", "Half of the heat is carried by phonons below 114 cm⁻¹, and nine tenths below 563, in a spectrum that reaches 1307 and whose widest gap runs from 652 to 831. Half is carried by free paths of over 0.59 nm, in modes that hold 3.5% of the heat capacity. Half is carried by phonons that are faster than 1.5 km/s, and half by those that live longer than 0.57 ps. These medians follow whichever modes still carry the heat, so more scattering can raise them.", "By frequency, in steps of 100 cm⁻¹ from zero, the shares of the heat are 48, 13, 11, 13, 4, 4, 1, 0 and 2%, with 5% above 900. By branch, counted from the lowest at each wavevector, the first 6 carry 18, 16, 4, 1, 1 and 1%, and the other 96 together 58%.", "These are the 8 modes with the largest shares of the heat on this mesh of 150 wavevectors, each with its number of equivalent wavevectors, its frequency, speed and lifetime, and their joint share: branch 1 at q = (2/5, 0, −1/5), ×2, 31 cm⁻¹, 3.4 km/s, 3.9 ps, 6.7%; branch 2 at q = (0, 1/5, 0), ×2, 29 cm⁻¹, 3.5 km/s, 3.3 ps, 5.6%; branch 1 at q = (1/3, 0, 0), ×2, 16 cm⁻¹, 2.4 km/s, 5.4 ps, 4.4%; branch 2 at q = (1/15, 1/5, −1/5), ×4, 30 cm⁻¹, 3.5 km/s, 1.2 ps, 3.3%; branch 3 at q = (2/5, 0, −1/5), ×2, 35 cm⁻¹, 3.1 km/s, 1.7 ps, 2.5%; branch 2 at q = (1/3, 0, 0), ×2, 18 cm⁻¹, 2.0 km/s, 3.3 ps, 2.0%; branch 1 at q = (1/15, 0, −1/5), ×2, 23 cm⁻¹, 4.0 km/s, 0.80 ps, 1.8%; branch 2 at q = (2/5, 0, −1/5), ×2, 31 cm⁻¹, 3.6 km/s, 0.85 ps, 1.6%. The modes nearest Γ also stand for the longer waves that the mesh misses, so their shares, and those of the lowest frequencies, depend on the mesh. The four-phonon rates are sampled at random, so the lifetime and share of a mode that is scattered mostly that way can be far off.", "It would be 47% higher without four-phonon scattering, the same with one isotope of each element, and the same by relaxation times, which treat every collision as resisting the flow. Tunnelling between modes gives 81% of it, or 0.58 W/(m K), which is left out of the shares of the heat above. Our own correction for the longest sound waves, which phono3py's mesh samples poorly, gives 2% of the conductivity. In grains of 100 nm, whose walls scatter every phonon, it is 0.70 W/(m K), or 99% as much. That includes 0.58 W/(m K) of tunnelling, which was calculated again with the walls' scattering added to the modes' widths. Of the heat in those grains, tunnelling aside, half is carried below 127 cm⁻¹ and nine tenths below 566, and the lowest three branches carry 37%. With tunnelling, the conductivity within such a grain is 0.71 W/(m K) along a, 0.67 along b and 0.72 along c. Tunnelling isn't calculated again for the mean values without four-phonon scattering and with one isotope of each element, but is held at 0.58 W/(m K).", "By the fitted force constants, the lowest optical mode at Γ is 43 cm⁻¹, with 71% of its kinetic energy on O (21% on O9 and 17% on O4) and 25% on La; and the lowest mode of the waves that double the cell, at the zone-boundary point q = (1, 0, 0), is 21 cm⁻¹, with 56% of its kinetic energy on O (19% on O9), 27% on La and 10% on S. Under 40 cm⁻¹ the fit can be off by tens of cm⁻¹, and can hide a weak instability. A mode can be low because its atoms are heavy, so these shares needn't show which atom is held most loosely.", "At 300 K its phonons are strongly damped. Heat then also shifts their frequencies, which is left out, and can change the value by a third or more. The widths and the four-phonon share may be too high, and the conductivity too low, since the crystal has stiff bonds, with phonons up to 1307 cm⁻¹, and where such bonds swing, as in a molecular ion, this method can overstate four-phonon scattering.", "In its harmonic spectrum, by frozen waves, a mode at Γ or on the zone's boundary is too soft, beside the calculation's noise, to be sure of its frequency or that it's real.", "The remaining notes are on the crystal's structure and ground state.", "The crystal's relaxation moved far from the starting structure."]}, "run_times": {"this_property": ["Drawing of randomly displaced supercells: 7 s on 4 vCPUs (AMD EPYC).", "r²SCAN single point, 127 runs: from 18 s (102 atoms, 2 k-points) to 11 min (170 atoms, 4 k-points) on 4 vCPUs, summing to 2.8 h.", "r²SCAN single point, 15 runs: from 9 s (102 atoms, 2 k-points) to 73 s (170 atoms, 4 k-points) on 16 vCPUs, summing to 7.7 min.", "r²SCAN single point, 4 runs: from 4 s (136 atoms, 4 k-points) to 4 s (170 atoms, 4 k-points) on one H100 GPU, summing to 15 s.", "r²SCAN DFPT permittivity and Born charges with their ground state (34 atoms, 16 k-points, further k-points of its own for the field's response): 62 s on 16 vCPUs (Intel Xeon).", "phono3py and FourPhonon, phonon Boltzmann transport with three-phonon scattering and randomly sampled four-phonon processes, after a fit of force constants to given forces (34 atoms, 150 three-phonon q-points): 28 min on 32 vCPUs (AMD EPYC).", "Together these used 29 vCPU-hours and 15 s of an H100."]}}